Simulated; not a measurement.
{"material": "amorphous SiO₂/largely crystalline HfO₂ with an oxide layer of 75% Ga and 25% C", "family": "dipole layers between amorphous silica and largely crystalline hafnia", "design": {"dopant": "C", "codopant": "Ga", "share": 75}, "added_cations_1e14_per_cm2": {"C": 1.81, "Ga": 5.44}, "method": "Learned potentials made this structure. NEP89 quenched the two films, and PET-MAD relaxed them, and then, with every mass set to 25 u, melted the middle of the stack at 5000 K, held it at 3200 K for 4.5 ps, cooled it to 1400 K in 9 ps and then to 100 K, and relaxed it. r²SCAN at 500 eV (PAW, Γ point, dipole correction) then relaxed it for up to 12 steps, towards 0.12 eV/Å. Atoms tagged 0 stayed where the potentials put them, and those tagged 2 moved as one body. The undoped stacks' and crystalline oxides' values were calculated beforehand in the DFT code, with the same PAW files. A threshold shift is the vacuum step of a blank, which is the same stack with a layer of HfO₂, less this stack's. In trials with C alone, no chain of bonds joined the silica to the hafnia in 12 of 16 cells. The shift of such a cell is that of two separate faces with the oxide between them, and not of a bonded gate stack. About half of the carbon was free CO₂.", "check_against_measurements": "This method missed its check: for six elements, differences between mean shifts were 0.32 V off, where 0.25 was allowed and predicting no change gives 0.44. That supports a large change's direction, and not its size. The other quantities are unchecked. No measured shift was compared for C. No measured shift was compared for Ga.", "limits": "There is no silicon channel, gate metal or fixed charge, and the layer was put at the interface by hand. The potentials have no explicit long-range electrostatics. PET-MAD's energies favour large dipoles more than r²SCAN's do, so it probably exaggerates differences between layers. The slab's free faces can set its gap. The melt's height is fixed by an assumed volume for each oxide, which the added thickness mostly repeats.", "note": "This is one small glass. Its step scatters from glass to glass by 0.6 to 1.2 V, depending on the layer, so only the mean of many is a prediction. A state's shares are as the DFT code divides it among the atoms, and another division would give other shares.", "zero_of_the_shifts": "The blank only adds HfO₂ to HfO₂, which should shift nothing, yet its vacuum step lies 0.26 ± 0.05 V from that of the stack with no layer, for an unknown cause. So the zero of these shifts is unsure by about that much, and those from the blank were mostly more negative than the measured ones.", "threshold_shift_of_all_cells_V": {"mean": 0.051, "standard_error": 0.082, "cells": 126, "mean_from_the_stack_with_no_layer": 0.314}, "r2SCAN": {"vacuum_step_hafnia_less_silica_eV": -1.079, "slab_gap_eV": 4.23, "highest_filled_state_shares": {"O": 0.95, "Si": 0.0, "Hf": 0.03, "Ga": 0.02, "C": 0.0}, "lowest_empty_state_shares": {"O": 0.5, "Si": 0.01, "Hf": 0.36, "Ga": 0.12, "C": 0.01}, "threshold_shift_V": -0.316, "largest_force_left_eV_per_angstrom": 0.085, "dopants": {"C": {"effective_coordination_number": 2.0, "oxygen_bond_angstrom": 1.162, "share_of_its_oxygens_on_Si": 0.0, "share_of_its_oxygens_on_Hf": 0.0}, "Ga": {"effective_coordination_number": 3.98, "oxygen_bond_angstrom": 1.862, "share_of_its_oxygens_on_Si": 0.14, "share_of_its_oxygens_on_Hf": 0.86}}, "Si_O_Si_bridges": 46, "oxygens_on_one_Si": 4, "O_O_bonds": 0}, "structure_from_the_learned_potentials": {"cell_angstrom": [10.5, 10.5, 29.0], "elements": "O O Si O Si O O O O O Si Si O O O O O O O Si O O Si O O O O O Si O O O O Si O Si O Si O O Si O O O Si O O O Si O Si Si Si Si Si O O O O O O O O O Si Si Si Si O Si O Si O O O Hf O O O O O O O Hf Hf O O O O O Hf Hf O O O O O O Hf Hf O O Hf O Hf O O Hf Hf O Hf Hf O O Hf O Hf O O Hf O O O O O O Hf O Hf O O Hf O O O Hf O Hf Hf O O Hf Hf O Ga O O C O Ga O O O O C Ga O Ga O O Ga O Ga O O", "tags": "111011001000011111000100110010101011101010011011010000000011000001111111212212121112222111212211112111111221122112221222212122221122111211222112111111111111111111111", "positions_angstrom": [[2.003, 3.6, 12.175], [10.34, 4.742, 9.688], [2.313, 0.337, 9.485], [2.556, 7.418, 8.749], [8.378, 0.966, 15.095], [6.309, 2.277, 12.656], [2.048, 0.667, 7.922], [3.734, 3.728, 5.989], [1.319, 9.625, 9.88], [0.396, 8.59, 7.705], [4.088, 7.032, 8.399], [5.14, 9.681, 6.87], [4.251, 5.845, 7.312], [7.783, 2.054, 16.239], [3.764, 10.146, 9.776], [7.996, 4.197, 12.46], [0.281, 7.301, 9.995], [0.681, 5.815, 12.105], [7.866, 5.01, 7.6], [4.957, 4.532, 6.673], [5.914, 10.472, 8.072], [8.222, 0.005, 9.371], [1.022, 4.642, 8.563], [4.654, 8.32, 7.609], [6.206, 1.556, 10.149], [6.179, 9.073, 10.211], [7.579, 8.41, 7.9], [7.849, 2.363, 8.339], [7.914, 2.585, 12.499], [9.134, 9.117, 5.828], [7.167, 10.423, 14.889], [1.551, 3.405, 7.651], [7.107, 4.356, 9.974], [1.189, 8.236, 9.053], [4.832, 0.293, 11.956], [10.259, 5.995, 10.77], [4.332, 8.195, 11.705], [7.139, 3.821, 8.419], [3.403, 5.835, 12.209], [9.204, 5.132, 5.457], [2.014, 5.122, 12.789], [6.347, 9.361, 5.795], [3.873, 10.435, 6.197], [2.318, 4.415, 9.676], [4.774, 9.539, 10.915], [7.524, 7.031, 5.714], [6.087, 6.016, 11.842], [8.543, 2.008, 11.097], [2.306, 0.413, 6.339], [2.049, 1.73, 10.263], [7.704, 5.474, 6.051], [7.001, 9.549, 8.895], [0.225, 5.644, 5.844], [2.143, 3.384, 6.109], [7.676, 8.526, 6.275], [5.615, 3.677, 7.89], [6.231, 4.824, 5.645], [2.024, 1.841, 5.605], [4.698, 6.498, 9.787], [5.944, 5.724, 17.946], [0.423, 7.21, 5.388], [0.58, 5.734, 7.438], [1.295, 9.807, 5.673], [1.266, 4.502, 5.28], [0.193, 8.676, 6.113], [4.611, 6.603, 11.421], [7.42, 5.223, 11.324], [7.776, 1.509, 9.752], [8.686, 6.227, 11.106], [5.317, 1.775, 11.476], [4.204, 2.874, 11.07], [2.632, 3.181, 10.734], [9.175, 7.025, 21.886], [1.966, 5.1, 14.412], [7.425, 9.778, 23.659], [5.678, 8.489, 23.279], [3.906, 0.183, 20.048], [2.18, 4.505, 21.696], [3.834, 5.508, 19.84], [3.929, 2.095, 23.718], [7.372, 5.709, 20.081], [3.805, 6.792, 16.8], [5.35, 7.917, 19.253], [9.182, 3.246, 23.284], [0.427, 0.661, 22.185], [5.683, 4.497, 21.699], [0.431, 2.095, 23.712], [2.428, 7.902, 18.878], [0.471, 0.527, 20.089], [8.921, 9.154, 12.292], [9.176, 8.49, 23.278], [9.27, 9.79, 19.567], [3.922, 9.779, 23.653], [7.426, 7.338, 23.706], [2.216, 2.232, 18.477], [9.345, 8.502, 17.739], [0.108, 3.259, 19.31], [7.624, 8.603, 19.746], [7.427, 5.906, 22.179], [4.813, 5.048, 16.385], [7.41, 0.556, 20.092], [4.15, 8.979, 15.072], [5.748, 9.809, 19.62], [2.166, 1.495, 14.64], [2.076, 9.84, 19.431], [3.924, 7.34, 23.705], [3.927, 4.535, 23.651], [2.108, 4.12, 19.472], [0.328, 1.831, 17.84], [0.423, 9.78, 23.65], [3.926, 5.908, 22.179], [7.358, 7.296, 18.302], [9.133, 6.018, 18.158], [7.431, 2.093, 23.72], [3.928, 0.661, 22.191], [0.429, 4.536, 23.647], [5.541, 9.942, 16.008], [5.681, 9.748, 21.701], [2.178, 7.028, 21.881], [5.682, 3.243, 23.286], [2.18, 1.775, 21.897], [9.077, 0.822, 18.181], [5.677, 7.022, 21.889], [0.392, 3.062, 16.347], [2.175, 9.751, 21.695], [9.179, 4.5, 21.696], [2.18, 3.247, 23.282], [5.68, 1.772, 21.904], [4.097, 1.896, 17.718], [4.878, 1.438, 15.782], [9.178, 1.776, 21.9], [7.429, 0.658, 22.192], [0.505, 5.682, 20.044], [1.598, 5.261, 17.798], [0.329, 8.502, 19.783], [2.176, 8.492, 23.275], [3.69, 9.978, 17.531], [5.792, 4.316, 19.465], [0.426, 5.91, 22.174], [7.432, 4.534, 23.654], [9.171, 9.751, 21.699], [9.152, 4.627, 19.612], [0.489, 7.07, 18.357], [0.428, 7.34, 23.701], [7.468, 1.66, 18.339], [5.88, 4.375, 14.923], [6.572, 8.499, 16.972], [1.566, 1.033, 13.761], [9.787, 0.3, 15.523], [6.168, 2.722, 15.6], [1.182, 8.033, 16.464], [8.63, 1.912, 13.776], [1.051, 10.409, 17.659], [3.367, 3.685, 16.57], [9.33, 8.678, 13.259], [10.407, 9.409, 16.499], [4.234, 3.038, 19.504], [1.661, 4.304, 16.058], [0.975, 0.545, 12.894], [7.603, 3.278, 19.214], [3.004, 8.51, 16.4], [5.652, 3.323, 17.457], [3.964, 6.947, 18.676], [5.908, 0.679, 18.032], [9.747, 8.193, 14.236]]}, "structure_after_r2SCAN": {"cell_angstrom": [10.5, 10.5, 29.0], "elements": "O O Si O Si O O O O O Si Si O O O O O O O Si O O Si O O O O O Si O O O O Si O Si O Si O O Si O O O Si O O O Si O Si Si Si Si Si O O O O O O O O O Si Si Si Si O Si O Si O O O Hf O O O O O O O Hf Hf O O O O O Hf Hf O O O O O O Hf Hf O O Hf O Hf O O Hf Hf O Hf Hf O O Hf O Hf O O Hf O O O O O O Hf O Hf O O Hf O O O Hf O Hf Hf O O Hf Hf O Ga O O C O Ga O O O O C Ga O Ga O O Ga O Ga O O", "tags": "111011001000011111000100110010101011101010011011010000000011000001111111212212121112222111212211112111111221122112221222212122221122111211222112111111111111111111111", "positions_angstrom": [[2.01, 3.641, 12.131], [10.321, 4.731, 9.666], [2.315, 0.349, 9.487], [2.556, 7.418, 8.749], [8.44, 1.063, 14.769], [6.408, 2.366, 12.593], [2.048, 0.667, 7.922], [3.734, 3.728, 5.989], [1.34, 9.623, 9.876], [0.396, 8.59, 7.705], [4.088, 7.032, 8.399], [5.14, 9.681, 6.87], [4.251, 5.845, 7.312], [7.815, 2.178, 15.871], [3.78, 10.2, 9.788], [8.053, 4.312, 12.369], [0.268, 7.307, 9.96], [0.632, 5.828, 12.039], [7.866, 5.01, 7.6], [4.957, 4.532, 6.673], [5.914, 10.472, 8.072], [8.236, -0.005, 9.354], [1.022, 4.642, 8.563], [4.654, 8.32, 7.609], [6.241, 1.554, 10.145], [6.185, 9.102, 10.22], [7.579, 8.41, 7.9], [7.849, 2.363, 8.339], [8.01, 2.709, 12.346], [9.134, 9.117, 5.828], [7.195, 10.591, 14.478], [1.551, 3.405, 7.651], [7.065, 4.39, 9.956], [1.189, 8.236, 9.053], [4.88, 0.346, 11.969], [10.218, 6.012, 10.71], [4.328, 8.246, 11.688], [7.139, 3.821, 8.419], [3.382, 5.882, 12.06], [9.204, 5.132, 5.457], [2.008, 5.19, 12.663], [6.347, 9.361, 5.795], [3.873, 10.435, 6.197], [2.325, 4.438, 9.658], [4.787, 9.594, 10.922], [7.524, 7.031, 5.714], [6.09, 6.091, 11.829], [8.615, 2.11, 10.961], [2.306, 0.413, 6.339], [2.056, 1.752, 10.251], [7.704, 5.474, 6.051], [7.001, 9.549, 8.895], [0.225, 5.644, 5.844], [2.143, 3.384, 6.109], [7.676, 8.526, 6.275], [5.615, 3.677, 7.89], [6.231, 4.824, 5.645], [2.024, 1.841, 5.605], [4.756, 6.54, 9.76], [6.021, 5.874, 17.515], [0.423, 7.21, 5.388], [0.58, 5.734, 7.438], [1.295, 9.807, 5.673], [1.266, 4.502, 5.28], [0.193, 8.676, 6.113], [4.623, 6.669, 11.38], [7.402, 5.311, 11.26], [7.8, 1.5, 9.713], [8.648, 6.315, 10.988], [5.361, 1.819, 11.465], [4.229, 2.895, 11.054], [2.653, 3.199, 10.71], [9.265, 7.26, 21.442], [2.039, 5.283, 14.265], [7.515, 10.012, 23.216], [5.768, 8.723, 22.836], [4.024, 0.421, 19.592], [2.27, 4.74, 21.253], [3.936, 5.759, 19.466], [4.019, 2.33, 23.275], [7.468, 5.91, 19.631], [3.882, 6.935, 16.387], [5.44, 8.116, 18.784], [9.271, 3.481, 22.841], [0.517, 0.896, 21.742], [5.773, 4.731, 21.256], [0.521, 2.33, 23.27], [2.534, 8.145, 18.384], [0.53, 0.749, 19.642], [8.76, 9.204, 12.214], [9.266, 8.724, 22.835], [9.353, 9.949, 19.143], [4.012, 10.014, 23.21], [7.516, 7.572, 23.263], [2.308, 2.225, 18.144], [9.411, 8.633, 17.372], [0.26, 3.457, 18.969], [7.695, 8.789, 19.306], [7.517, 6.14, 21.736], [4.818, 5.151, 16.014], [7.491, 0.764, 19.659], [4.175, 9.118, 14.67], [5.856, 9.987, 19.205], [2.191, 1.321, 14.461], [2.176, 10.078, 18.98], [4.014, 7.574, 23.262], [4.017, 4.769, 23.208], [2.286, 4.23, 19.118], [0.394, 1.964, 17.561], [0.513, 10.015, 23.207], [4.015, 6.143, 21.736], [7.45, 7.462, 17.854], [9.238, 6.162, 17.701], [7.521, 2.328, 23.277], [4.018, 0.896, 21.748], [0.519, 4.77, 23.204], [5.576, 10.076, 15.595], [5.771, 9.982, 21.258], [2.268, 7.262, 21.438], [5.771, 3.478, 22.843], [2.27, 2.01, 21.454], [9.128, 0.968, 17.749], [5.767, 7.256, 21.446], [0.411, 3.195, 16.064], [2.264, 9.986, 21.252], [9.269, 4.735, 21.253], [2.27, 3.482, 22.838], [5.77, 2.007, 21.461], [4.152, 1.983, 17.322], [4.914, 1.576, 15.373], [9.268, 2.01, 21.457], [7.519, 0.893, 21.749], [0.533, 5.936, 19.636], [1.747, 5.415, 17.487], [0.449, 8.712, 19.382], [2.266, 8.726, 22.832], [3.734, 10.205, 17.079], [5.899, 4.508, 19.042], [0.516, 6.145, 21.731], [7.522, 4.768, 23.211], [9.261, 9.985, 21.256], [9.263, 4.81, 19.176], [0.578, 7.246, 17.987], [0.518, 7.574, 23.258], [7.529, 1.845, 17.898], [5.882, 4.506, 14.556], [6.658, 8.642, 16.51], [1.724, 0.721, 13.583], [9.813, 0.31, 15.1], [6.208, 2.843, 15.189], [1.237, 8.143, 16.03], [8.828, 2.05, 13.537], [1.071, 10.527, 17.254], [3.401, 3.745, 16.237], [9.063, 8.65, 13.182], [10.471, 9.5, 16.113], [4.228, 3.319, 19.088], [1.69, 4.426, 15.833], [1.266, 0.103, 12.713], [7.707, 3.461, 18.789], [3.043, 8.642, 16.009], [5.716, 3.443, 17.089], [4.046, 7.137, 18.25], [5.999, 0.809, 17.596], [9.379, 8.082, 14.153]]}, "run_times": ["melt and quench of 2 cells with the learned potential PET-MAD, 64 runs (165 atoms): 2,053 to 5,381 s each on 4 vCPUs (AMD EPYC, Intel Xeon).", "r²SCAN relaxation, 126 runs (165 atoms): 139 to 1,157 s each on 16 vCPUs (AMD EPYC, Intel Xeon).", "HSE06 single point, 4 runs (165 atoms): 400 to 751 s each on 16 vCPUs (AMD EPYC, Intel Xeon)."]}